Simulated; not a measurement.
{"formula": "Ca19Ag8N7", "space_group": "Fm-3m", "property": "plasma frequency and Fermi velocity", "method": {"name": "r²SCAN", "program": "The DFT code and BoltzTraP2 26.3.1", "known_error": "In our tests on 28 metals, its plasma frequencies missed the measured ones by 13% in the median and were mostly too high, most of all in the magnets Fe and FeSn, at 1.7 and 2.6 times the measured."}, "notes": ["BoltzTraP2 interpolated the bands from 511 irreducible k-points. The sums over the Fermi surface are at 300 K, without spin–orbit coupling. The plasma frequency is Drude's, unscreened. All electrons are taken to have one mean free path λ, which isn't calculated. Correlations that make electrons heavier are left out."], "caution": "The crystal's structure or ground state is in some doubt; see the notes after the results.", "values": {"plasma_frequency_eV": 2.03, "rms_fermi_velocity_1e5_m_per_s": 2.56, "resistivity_times_mean_free_path_1e-16_ohm_m2": 32.9}, "structure": {"cell": {"a": 14.475}, "sites": [["Ca", "4a", 0, 0, 0], ["Ca", "24e", 0.3349, 0, 0], ["Ca", "48h", 0, 0.1648, 0.1648], ["Ag", "32f", 0.3223, 0.3223, 0.3223], ["N", "4b", 0.5, 0.5, 0.5], ["N", "24e", 0.174, 0, 0]], "relaxed_in": "r²SCAN", "starting_structure": "a measured one from the Crystallography Open Database"}, "ground_state": {"method": "r²SCAN", "program": "dft", "energy_above_hull_meV_per_atom": 54, "magnetic_order": "none"}, "notes_on_the_results": {"notes": ["On their own k-mesh, these sums have 0.54 states per eV and atom at the Fermi level.", "The remaining notes are on the crystal's structure and ground state.", "Its volume ends 5% smaller than in the measured structure from which it began, which is beyond the usual error."]}, "run_times": {"this_property": ["r²SCAN single point with band energies, 11 runs (34 atoms, 4×4×4 k-mesh): from 14 s (bands at 10 k-points) to 2.6 min (bands at 511 k-points) on 16 vCPUs, summing to 17 min.", "BoltzTraP2, band interpolation and Boltzmann transport, 6 runs (34 atoms, 9 bands): from 3 s (20 irreducible k-points) to 9 s (511 irreducible k-points) on 4 vCPUs (AMD EPYC), summing to 30 s.", "Together these used 4.7 vCPU-hours."]}}